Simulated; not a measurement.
{"material": "amorphous Sc₀.₈Al₀.₂O₁.₅ on Ge", "family": "amorphous insulators on silicon, germanium and other cubic channels", "design": {"channel": "Ge", "host": "Sc", "guest": "Al", "share": 0.2, "nitrogen": 0}, "what": "one cell of amorphous Sc₀.₈Al₀.₂O₁.₅", "formula": "Al9Sc35O66", "method": "Quenched from the melt with the learned potential PET-MAD, which also gave the vibrations, and relaxed with its cell in r²SCAN (our DFT code). The gap with vibrations is from one snapshot, so its difference from the gap at rest is noisy. A gap is at Γ. It passes over one filled level for every 20 anions, and up to as many empty ones that are spread over fewer than ten atoms. The number of empty levels that are passed over is 1 in r²SCAN, 0 in HSE06, and in dielectric-dependent PBE0 0 at rest and 0 in the snapshot. So those four gaps may not all end on the same level. With no empty level passed over in each, and the same filled ones, the gaps would be 4.41, 5.67, 6.51 and 6.26 eV. Our DFT code is version 0.2.0, and VASP is version 6.6.1, in our patched build r10. PET-MAD gives forces in two ways, as the gradient of its energy and by a quicker direct prediction, which needn't agree with it. This cell was quenched with the gradient, and the glasses in the method's own check against measurements with the direct forces. The optical permittivity is from r²SCAN in VASP.", "check_against_measurements": {"summary": "This method failed its check, against internal photoemission from one group on 12 channels and photoemission from seven groups on silicon. Between channels, a change in the insulator's conduction edge over the channel's valence edge was 0.68 eV off (root mean square), where 0.5 was allowed and predicting no change gives 0.70. A change of insulator was 0.69 eV off for electrons, against 0.64, and 0.87 for holes, against 0.92. Without silica, both were about twice as far off as predicting no change. Against internal photoemission, the conduction edges of insulators other than silica lay 0.5 eV too low on silicon, on average, and 0.5 eV too high on germanium. Barriers for holes were 0.7 eV too high on average, and Al₂O₃'s and HfO₂'s on silicon 0.9 to 2.3 eV too high. Nine of the alloy channels weren't compared, SiGe among them. The channel's gap, which the barrier for electrons subtracts, is unchecked, as are the density, the permittivity and the bonds.", "properties": {}}, "caveats": ["By our own rule, a cell is partly crystallised if its cations' strongest Bragg peak is over half a perfect crystal's. Glassy ones have 0.15 to 0.4 of it, and some lie between.", "The hybrid's gaps of these glasses can miss those of real films by about 2 eV either way. Silica's is 9.9 eV against a measured 8.9 (Afanas'ev and Stesmans, 2000)."], "quench_ps": 13.8, "partly_crystallised": false, "density_g_cm3": 3.604, "optical_permittivity_zz": 3.892, "gap_ev": {"r2scan": 4.531, "hse06": 5.674, "dielectric_dependent_pbe0": 6.507, "dielectric_dependent_pbe0_with_vibrations": 6.257}, "cations": {"Al": {"anions_around": 4.778, "median_bond_angstrom": 1.826}, "Sc": {"anions_around": 5.943, "median_bond_angstrom": 2.114}}, "largest_force_left_ev_angstrom": 0.017, "structure_from_learned_potential": {"lattice_angstrom": [[10.976, 0.0, 0.0], [0.0, 10.976, 0.0], [0.0, 0.0, 10.976]], "sites_fractional": [["Al", 0.4939, 0.1972, 0.9497], ["O", 0.7196, 0.4498, 0.6789], ["O", 0.3833, 0.9396, 0.6988], ["Sc", 0.0773, 0.4368, 0.1437], ["O", 0.0657, 0.2459, 0.8812], ["Sc", 0.2769, 0.5741, 0.601], ["O", 0.0282, 0.171, 0.6357], ["O", 0.4616, 0.0314, 0.904], ["Sc", 0.7385, 0.0528, 0.5069], ["O", 0.8797, 0.0996, 0.3905], ["O", 0.3097, 0.8288, 0.9672], ["O", 0.4954, 0.219, 0.5662], ["O", 0.049, 0.8663, 0.0217], ["Sc", 0.8719, 0.6053, 0.6726], ["O", 0.6345, 0.1216, 0.0288], ["Sc", 0.5357, 0.8947, 0.3358], ["Sc", 0.5309, 0.2779, 0.3814], ["Sc", 0.2632, 0.592, 0.285], ["Sc", 0.4123, 0.4093, 0.1056], ["O", 0.577, 0.7551, 0.0412], ["Sc", 0.7672, 0.4161, 0.2104], ["O", 0.5882, 0.9311, 0.5392], ["O", 0.0704, 0.9189, 0.29], ["Sc", 0.7294, 0.1051, 0.8535], ["O", 0.4232, 0.7202, 0.2971], ["Sc", 0.3508, 0.083, 0.2209], ["O", 0.851, 0.7324, 0.0487], ["Sc", 0.7259, 0.7425, 0.1889], ["O", 0.6465, 0.7533, 0.3686], ["Sc", 0.9264, 0.2308, 0.0116], ["O", 0.6448, 0.2876, 0.2364], ["O", 0.3895, 0.2066, 0.0888], ["Sc", 0.3928, 0.752, 0.1151], ["Sc", 0.3495, 0.3136, 0.6862], ["Sc", 0.5697, 0.5816, 0.6552], ["O", 0.2917, 0.6578, 0.7654], ["Al", 0.9979, 0.8499, 0.602], ["Al", 0.6759, 0.7175, 0.9119], ["O", 0.498, 0.4183, 0.7128], ["O", 0.8211, 0.7245, 0.8076], ["O", 0.8512, 0.5929, 0.4617], ["O", 0.4423, 0.9366, 0.1678], ["Al", 0.3375, 0.0631, 0.7982], ["O", 0.5985, 0.4369, 0.4612], ["O", 0.8982, 0.4185, 0.0789], ["Sc", 0.9, 0.8672, 0.9129], ["Al", 0.146, 0.0943, 0.5498], ["O", 0.3509, 0.2209, 0.8503], ["O", 0.0751, 0.2453, 0.1348], ["O", 0.709, 0.5584, 0.9338], ["Al", 0.6131, 0.3, 0.6467], ["Al", 0.2378, 0.312, 0.3987], ["O", 0.5991, 0.2226, 0.7922], ["Sc", 0.393, 0.796, 0.8072], ["O", 0.7464, 0.2464, 0.5471], ["O", 0.8016, 0.2785, 0.891], ["Sc", 0.0205, 0.0886, 0.2498], ["O", 0.1238, 0.1872, 0.4152], ["O", 0.5352, 0.3567, 0.9855], ["O", 0.0795, 0.5796, 0.0084], ["O", 0.8782, 0.3721, 0.3508], ["Sc", 0.899, 0.5688, 0.9611], ["Sc", 0.6664, 0.3957, 0.869], ["O", 0.4162, 0.4705, 0.2802], ["O", 0.9768, 0.4161, 0.5661], ["O", 0.8699, 0.7685, 0.2972], ["Sc", 0.0172, 0.7661, 0.181], ["O", 0.0451, 0.5942, 0.2514], ["Sc", 0.5373, 0.5906, 0.3623], ["Sc", 0.7061, 0.1112, 0.2081], ["O", 0.2762, 0.131, 0.6382], ["O", 0.0158, 0.6898, 0.5953], ["O", 0.7041, 0.8995, 0.8936], ["O", 0.4396, 0.6188, 0.5396], ["O", 0.9035, 0.0591, 0.9142], ["Sc", 0.0358, 0.076, 0.7959], ["O", 0.9528, 0.5027, 0.8015], ["Sc", 0.5723, 0.9458, 0.0291], ["Al", 0.7917, 0.7447, 0.4433], ["O", 0.2751, 0.392, 0.5325], ["Sc", 0.6962, 0.8532, 0.6867], ["O", 0.1995, 0.655, 0.4456], ["Sc", 0.0459, 0.3658, 0.7355], ["O", 0.2135, 0.4341, 0.7558], ["O", 0.8741, 0.121, 0.1495], ["O", 0.6741, 0.9273, 0.1952], ["O", 0.359, 0.2254, 0.3423], ["Sc", 0.7736, 0.4323, 0.4964], ["O", 0.9952, 0.9025, 0.7532], ["O", 0.6743, 0.5644, 0.23], ["Sc", 0.0265, 0.5539, 0.4295], ["O", 0.1189, 0.9368, 0.5342], ["O", 0.7073, 0.6904, 0.5938], ["O", 0.5908, 0.0886, 0.3661], ["O", 0.5646, 0.7257, 0.7854], ["Sc", 0.4379, 0.0382, 0.5481], ["O", 0.3533, 0.9668, 0.3976], ["O", 0.2356, 0.3942, 0.0364], ["Al", 0.1922, 0.93, 0.0084], ["O", 0.7493, 0.0325, 0.6884], ["O", 0.8456, 0.8712, 0.5374], ["Sc", 0.2314, 0.5484, 0.9181], ["O", 0.1983, 0.034, 0.88], ["O", 0.2166, 0.7573, 0.2063], ["O", 0.2032, 0.0473, 0.1216], ["Sc", 0.2096, 0.8471, 0.3783], ["O", 0.166, 0.4241, 0.3136], ["Sc", 0.2136, 0.2127, 0.0046], ["Sc", 0.941, 0.2455, 0.4762], ["O", 0.3619, 0.5835, 0.051]]}, "structure_after_r2scan": {"lattice_angstrom": [[11.128, 0.092, 0.143], [0.092, 10.96, 0.18], [0.143, 0.18, 10.857]], "sites_fractional": [["Al", 0.4886, 0.2005, 0.9427], ["O", 0.7124, 0.4586, 0.6853], ["O", 0.3861, 0.9444, 0.6942], ["Sc", 0.0853, 0.432, 0.1355], ["O", 0.0652, 0.2418, 0.8755], ["Sc", 0.2844, 0.5716, 0.597], ["O", 0.0304, 0.1737, 0.6352], ["O", 0.4621, 0.0325, 0.9012], ["Sc", 0.7367, 0.0639, 0.5084], ["O", 0.8867, 0.1031, 0.3975], ["O", 0.3112, 0.8241, 0.9672], ["O", 0.4988, 0.2227, 0.5669], ["O", 0.0487, 0.8689, 0.0229], ["Sc", 0.8601, 0.6063, 0.6784], ["O", 0.626, 0.1224, 0.0264], ["Sc", 0.5422, 0.9004, 0.3375], ["Sc", 0.529, 0.2887, 0.3735], ["Sc", 0.2616, 0.5896, 0.2774], ["Sc", 0.3933, 0.3966, 0.1134], ["O", 0.5792, 0.7502, 0.0506], ["Sc", 0.7731, 0.4151, 0.2034], ["O", 0.5873, 0.9389, 0.5423], ["O", 0.0638, 0.9124, 0.295], ["Sc", 0.729, 0.1135, 0.8544], ["O", 0.4176, 0.6987, 0.2936], ["Sc", 0.3475, 0.0743, 0.2221], ["O", 0.8615, 0.73, 0.0596], ["Sc", 0.7326, 0.7407, 0.196], ["O", 0.6436, 0.7537, 0.3731], ["Sc", 0.9289, 0.2308, 0.0097], ["O", 0.655, 0.2873, 0.2351], ["O", 0.382, 0.2016, 0.087], ["Sc", 0.3976, 0.7475, 0.1169], ["Sc", 0.3472, 0.314, 0.6753], ["Sc", 0.5646, 0.5894, 0.6605], ["O", 0.3007, 0.656, 0.762], ["Al", 0.9885, 0.8592, 0.5997], ["Al", 0.6732, 0.7133, 0.9174], ["O", 0.4834, 0.4261, 0.704], ["O", 0.8212, 0.7184, 0.8208], ["O", 0.8422, 0.5966, 0.4771], ["O", 0.4437, 0.9304, 0.1695], ["Al", 0.3399, 0.0634, 0.7951], ["O", 0.5986, 0.4301, 0.4782], ["O", 0.9084, 0.418, 0.0756], ["Sc", 0.8976, 0.8676, 0.9173], ["Al", 0.147, 0.0981, 0.546], ["O", 0.3495, 0.22, 0.8419], ["O", 0.0748, 0.2398, 0.1307], ["O", 0.7106, 0.5551, 0.9518], ["Al", 0.6068, 0.3163, 0.6408], ["Al", 0.2465, 0.3064, 0.3865], ["O", 0.5996, 0.2353, 0.7929], ["Sc", 0.3901, 0.7981, 0.8032], ["O", 0.7527, 0.2529, 0.5526], ["O", 0.7939, 0.2814, 0.9049], ["Sc", 0.0172, 0.0853, 0.2526], ["O", 0.1258, 0.1925, 0.4081], ["O", 0.518, 0.3602, 0.9833], ["O", 0.0804, 0.5819, 0.0034], ["O", 0.8776, 0.374, 0.3472], ["Sc", 0.9018, 0.5715, 0.9594], ["Sc", 0.6624, 0.3988, 0.8767], ["O", 0.4493, 0.4438, 0.2849], ["O", 0.9834, 0.4216, 0.5578], ["O", 0.8737, 0.7595, 0.3076], ["Sc", 0.0209, 0.7622, 0.1843], ["O", 0.0631, 0.5815, 0.2606], ["Sc", 0.5384, 0.5829, 0.3647], ["Sc", 0.7025, 0.1119, 0.1997], ["O", 0.2752, 0.1339, 0.6301], ["O", 0.0038, 0.6987, 0.5937], ["O", 0.7035, 0.8971, 0.8967], ["O", 0.4448, 0.6247, 0.536], ["O", 0.9002, 0.0609, 0.9124], ["Sc", 0.0387, 0.0728, 0.7964], ["O", 0.9483, 0.4972, 0.7993], ["Sc", 0.5712, 0.9447, 0.028], ["Al", 0.784, 0.75, 0.4528], ["O", 0.2748, 0.3949, 0.5144], ["Sc", 0.6859, 0.8646, 0.6902], ["O", 0.199, 0.6553, 0.4485], ["Sc", 0.0493, 0.3681, 0.7292], ["O", 0.2119, 0.4393, 0.7424], ["O", 0.8731, 0.1195, 0.1508], ["O", 0.6749, 0.9259, 0.1931], ["O", 0.366, 0.2048, 0.3551], ["Sc", 0.7738, 0.4335, 0.4907], ["O", 0.989, 0.9029, 0.7538], ["O", 0.6899, 0.5631, 0.2483], ["Sc", 0.0188, 0.5778, 0.4441], ["O", 0.1155, 0.942, 0.5345], ["O", 0.7019, 0.7025, 0.604], ["O", 0.5914, 0.0877, 0.3627], ["O", 0.5611, 0.7267, 0.7958], ["Sc", 0.4356, 0.0493, 0.5356], ["O", 0.354, 0.9572, 0.3963], ["O", 0.2312, 0.3874, 0.0106], ["Al", 0.1932, 0.9243, 0.0127], ["O", 0.7446, 0.0382, 0.6905], ["O", 0.8381, 0.8796, 0.5379], ["Sc", 0.2322, 0.5483, 0.9144], ["O", 0.201, 0.0307, 0.8794], ["O", 0.216, 0.7626, 0.2067], ["O", 0.2041, 0.0395, 0.1242], ["Sc", 0.2081, 0.844, 0.3804], ["O", 0.2202, 0.4038, 0.2602], ["Sc", 0.2114, 0.2053, 0.9985], ["Sc", 0.9433, 0.2494, 0.4763], ["O", 0.3395, 0.5771, 0.0775]]}, "run_times": ["r²SCAN and HSE06 on the channel's crystal in our DFT code (8 atoms): 44 s on 16 vCPUs (Intel Xeon).", "melt and quench of the insulator on the channel with PET-MAD, 10 runs (239 atoms): 478 to 1,425 s each on 16 vCPUs (AMD EPYC, Intel Xeon).", "r²SCAN relaxation of the stack in our DFT code, 10 runs (239 atoms): 214 to 675 s each on 16 vCPUs (AMD EPYC, Intel Xeon).", "melt, quench and vibrations of the glass with PET-MAD, on its energy's gradient, 6 runs (110 atoms): 2,398 to 2,670 s each on 4 vCPUs (Intel Xeon).", "r²SCAN relaxation of the glass in our DFT code, 6 runs (110 atoms): 68 to 309 s each on 16 vCPUs (AMD EPYC, Intel Xeon).", "levels of the glass in our DFT code, once with HSE06 and twice with dielectric-dependent PBE0, 6 runs (110 atoms): 219 to 771 s each on 16 vCPUs (AMD EPYC, Intel Xeon)."]}